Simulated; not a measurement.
{"formula": "ZnCrSi4O10", "space_group": "P4/ncc", "property": "refractive index and optical absorption", "method": {"name": "r²SCAN+U by independent particles, moved to HSE06's gap, without excitons, local fields, phonons or spin–orbit coupling", "program": "dft", "known_error": "We have no test on magnets, and in our tests on 54 other crystals with direct gaps over 1.2 eV, it missed the refractive index measured below the gap by 3% on average."}, "notes": ["In a magnet one shift for all transitions is crude, and those within an ion's own shell, which colour many such crystals, are missing.", "The onsets share the error of HSE06's gap. In our tests on 44 magnetic insulators of 3d metals, HSE06 missed the measured gap, mostly an edge of absorption, by 0.7 eV on average, and was usually too wide.", "The remaining notes are on the crystal's structure and ground state.", "In our tests on oxides, the gap in r²SCAN with a U missed measured ones by 0.5 eV on average, and was about as often too wide as too narrow.", "r²SCAN+U can choose the wrong magnetic order, or give one to a crystal that really has none."], "caution": "The crystal's structure or ground state is in some doubt; see the notes after the results.", "values": {"refractive_index_at_long_wavelengths": 1.65, "electronic_permittivity": 2.71, "refractive_index_at_589_nm": 1.66, "birefringence_at_long_wavelengths": 0.003, "birefringence_at_589_nm": 0.002, "abbe_number": 58, "onset_of_direct_absorption_at_1_per_μm_eV": 4.81, "onset_above_band_gap_eV": 0.38, "onset_of_direct_absorption_at_10_per_μm_eV": 6.5, "direct_absorption_at_589_nm_per_μm": 0, "efficiency_of_an_ideal_solar_cell_0.5_μm_thick_by_direct_absorption_percent": 0.0}, "structure": {"origin_choice": 2, "cell": {"a": 7.224, "c": 14.762}, "sites": [["Zn", "4b", 0.75, 0.25, 0], ["Cr", "4c", 0.25, 0.25, 0.0676], ["Si", "16g", 0.0131, 0.5932, 0.1448], ["O", "8f", 0.5637, 0.4363, 0.25], ["O", "16g", 0.002, 0.187, 0.8741], ["O", "16g", 0.0206, 0.6667, 0.4255]], "relaxed_in": "r²SCAN+U (U = 1 eV on Cr)", "starting_structure": "a calculated one from the Materials Project"}, "ground_state": {"method": "r²SCAN+U", "program": "dft", "energy_above_hull_meV_per_atom": 88, "magnetic_order": "antiferromagnetic", "kind_of_order_is_decided_in_this_method": false}, "notes_on_the_results": {"notes": ["Every transition is moved up by 1.10 eV, which makes the least direct gap 4.44 eV, as in HSE06. That is also its band gap, to within 0.02 eV.", "The transition across r²SCAN+U's least direct gap, at Γ, is weak: its Kane energy 2|p|²/m is 0.05 eV, as a mean over polarisations (0.08 across c and 0.01 along c). That is summed over the 6 transitions within about 0.03 eV of the lowest. The first transition at that point whose mean Kane energy is 1 eV or more lies 1.93 eV higher.", "Direct absorption that is under 1 per μm, but can still matter in a thick piece, begins at the least direct gap of 4.44 eV.", "The polarisations' onsets lie close together: their spread, from where one reaches 1 per μm to where all do, is 0.05 eV.", "Up to 11 eV, the mean ε₂, smoothed by 0.1 eV, has peaks of 1.0 at 7.1 eV and 1.7 at 8.9 eV.", "The remaining notes are on the crystal's structure and ground state.", "The magnetic order is undecided, since the lowest states are too close to rank with confidence.", "The gap depends on the order: in r²SCAN+U and on the same k-points, another state, with a net moment of 2.0 μB per formula unit, has a gap that is 0.10 eV narrower."]}, "run_times": {"this_property": ["HSE06 single point with band energies (64 atoms, 8 k-points, bands at 3 k-points, spin-polarised): 3.4 min on 32 vCPUs (Intel Xeon).", "r²SCAN+U single point with independent-particle optics (64 atoms, 75 k-points, 397 bands, k·p interpolation between the k-points, spin-polarised): 5.9 min on 16 vCPUs (Intel Xeon).", "r²SCAN+U single point with independent-particle optics (64 atoms, 75 k-points, 1 k-point for the optics, 115 empty bands, spin-polarised): 4.6 min on 16 vCPUs (Intel Xeon).", "Together these used 4.6 vCPU-hours."]}}